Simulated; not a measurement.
{"material": "amorphous Hf₆₇Ti₂₃Nb₁₀ oxide", "nominal_atomic_percent": {"Hf": 21.97, "Nb": 3.28, "O": 67.21, "Ti": 7.54}, "how_its_cells_were_made": "The learned potential PET-MAD-S 1.6 cooled 6 melts of about 99 atoms (starting temperature 3900 to 4500 K) at 85 to 270 K/ps, with its pressure corrected to DFT's, to 45% of their starting temperature, and then to 300 K in a few ps. VASP, in r²SCAN+rVV10 without spin, then relaxed each glass's atoms and volume at 0 K. Springs kept the hot anions from pairing. So fast a quench leaves more disorder than a real glass has, and the composition may really crystallise or unmix.", "cell": "Number 6 of 6. One cell's values scatter about the glass's.", "atoms_in_the_cell": {"Hf": 21, "Nb": 4, "O": 66, "Ti": 7}, "structure": {"method": "A learned potential's quench, last relaxed in r²SCAN+rVV10 by our DFT code.", "cubic_cell_side_angstrom": 10.63, "positions_angstrom": {"Hf": [[2.01, 3.8, 3.46], [2.19, 2.54, 6.43], [0.38, 5.53, 6.12], [0.32, 7.82, 9.21], [7.51, 6.8, 10.03], [4.1, 5.82, 5.03], [2.67, 6.03, 1.23], [3.22, 0.8, 3.08], [5.61, 1.09, 7.73], [8.31, 0.11, 9.65], [7.84, 0.31, 5.14], [5.36, 2.74, 5.07], [9.91, 4.32, 1.5], [5.14, 9.25, 5.41], [7.74, 8.99, 1.91], [9.44, 2.97, 4.34], [3.83, 2.31, 0.26], [6.95, 1.58, 2.35], [7.17, 3.61, 10.57], [1.52, 4.76, 9.1], [4.53, 4.7, 8.68]], "Nb": [[3.62, 8.15, 8.06], [7.08, 5.76, 3.14], [7.36, 5.16, 6.9], [10.3, 10.61, 6.97]], "O": [[8.97, 4.18, 6.1], [3.96, 9.64, 3.79], [9.72, 9.4, 1.93], [9.51, 9.68, 5.5], [4.08, 1.95, 6.65], [1.45, 0.12, 2.14], [8.31, 7.72, 3.47], [5.03, 1.74, 3.37], [5.38, 5.19, 6.91], [8.2, 4.14, 8.44], [4.89, 2.7, 9.07], [6.53, 4.58, 1.95], [1.02, 5.19, 2.19], [9.39, 7.33, 10.12], [6.11, 5.18, 9.81], [0.7, 3.69, 5.18], [9.76, 9.4, 8.35], [7.55, 6.25, 5.32], [8.39, 2.84, 1.49], [7.02, 10.3, 3.38], [10.08, 0.94, 0.15], [3.58, 9.14, 9.87], [0.66, 3.14, 7.99], [8.83, 4.81, 3.31], [5.78, 2.35, 0.88], [2.62, 8.15, 1.78], [4.54, 6.74, 1.16], [9.25, 1.01, 3.5], [5.58, 9.18, 1.49], [6.03, 0.13, 9.48], [0.4, 6.03, 8.03], [3.5, 3.78, 5.04], [0.39, 3.64, 10.49], [0.97, 9.35, 10.36], [3.34, 6.38, 8.68], [5.85, 4.66, 4.42], [2.83, 4.11, 7.67], [1.35, 6.44, 10.38], [4.23, 7.6, 6.24], [7.7, 2.04, 9.39], [7.76, 6.6, 7.91], [8.55, 5.09, 0.23], [2.22, 1.61, 9.77], [7.79, 0.31, 1.03], [4.58, 9.86, 7.32], [9.79, 1.24, 8.41], [1.86, 8.5, 7.8], [5.84, 0.63, 5.61], [7.5, 8.89, 10.38], [3.2, 4.41, 10.47], [5.35, 7.26, 3.87], [2.2, 1.76, 4.45], [5.61, 7.81, 9.11], [7.09, 8.98, 5.7], [6.7, 2.85, 6.81], [0.14, 2.9, 2.78], [2.14, 5.98, 5.52], [2.92, 2.74, 2.04], [1.36, 0.63, 6.84], [7.67, 0.49, 7.43], [3.72, 0.42, 1.04], [7.38, 2.36, 4.28], [3.3, 5.49, 3.14], [10.15, 7.11, 5.53], [7.16, 7.0, 1.51], [9.41, 1.62, 6.0]], "Ti": [[5.47, 9.21, 10.21], [8.45, 2.52, 7.59], [2.34, 9.65, 0.71], [8.54, 7.84, 5.2], [10.23, 0.43, 1.99], [0.51, 2.01, 9.6], [4.49, 8.03, 2.38]]}}, "density": {"method": "The volume that VASP's r²SCAN+rVV10 gave after the learned potential's quench.", "known_error": "It was 4% from the measured density (root mean square) in 45 oxide glasses and dense films.", "g_per_cm3": 7.62}, "thermal_conductivity": {"method": "Calculated by the harmonic theory of Allen and Feldman, in r²SCAN+rVV10 without spin, by our plane-wave PAW DFT code. That relaxed the cell's atoms again at its volume, to 0.003 eV/Å, and found its force constants by perturbation theory, at 500 eV and Γ. They were interpolated to 4×4×4 wavevectors, with the long-ranged forces of the Born charges. A mode's diffusivity sums its couplings to the others by the heat flux, and we gave that sum's delta function a Gaussian's standard deviation of 1.2 meV, which is four spacings of the lower half of the modes. The modes have Bose–Einstein statistics, and the structure is frozen at every temperature. Anharmonicity, the long free paths of sound waves, any electrons' heat and a film's interfaces are left out.", "known_error": "It usually reads low, and it failed its check on films. For about 55 bulk oxide glasses at room temperature, it gave a median 0.8 of the measured value, and 0.65 to 1.1 for eight in ten. About a quarter of those were measured as diffusivities, which we multiplied by our own heat capacities. For 19 oxide and nitride films the median was 0.8 too, but that range was 0.5 to 1.6, and it predicted the changes between one laboratory's films no better than assuming none. In–Zn and In–Ga–Zn oxides read 0.45 to 0.75, and no oxide of Hf or Zr could be checked. Other temperatures are nearly unchecked, and the cold values can be much lower still, as Si₃N₄'s was at 100 K.", "at_300_k_w_per_m_k": 0.828, "along_x_y_and_z_at_300_k_w_per_m_k": [0.798, 0.837, 0.848], "by_temperature_w_per_m_k": {"100 K": 0.389, "150 K": 0.548, "200 K": 0.67, "250 K": 0.761, "300 K": 0.828, "400 K": 0.913, "500 K": 0.961, "600 K": 0.99}}, "dielectric_response": {"method": "Perturbation theory in r²SCAN+rVV10 by our DFT code, on a shifted 2×2×2 mesh, with the ions' part from the harmonic modes at Γ. One soft mode can dominate that part in a cell.", "known_error": "These weren't themselves checked against measurements. In 356 oxide cells both constants were a median 2% above those of a method in VASP, whose static constant erred by about 25% against measured oxides. That one was 1.6 to 1.8 times too high for five of nine films with much La or Zr, and only 0.4 to 0.6 of the four highest measured constants, those of Nb₂O₅, SrTa₂O₆, LaLuO₃ and a bismuth borate.", "electronic_dielectric_constant": 4.62, "static_dielectric_constant": 19.9, "mean_born_charges_e": {"Hf": 5.2, "Nb": 5.74, "O": -2.49, "Ti": 4.63}}, "notes_on_the_results": {"remarks": ["1 of the 6 melts showed Bragg peaks at first, and ended amorphous only when cooled again, faster."]}, "run_times": ["r²SCAN+rVV10 relaxation, perturbation theory with a field and Allen–Feldman sums in our DFT code (98 atoms): 745 s on 16 vCPUs (AMD EPYC)."]}